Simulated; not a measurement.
{"formula": "ZrNb2Te6", "space_group": "C2/m", "property": "one free layer's structure and bands, and the energy to peel it off the crystal", "method": {"name": "r²SCAN+rVV10", "program": "dft", "known_error": "Layers with moments or a Hubbard U are all but untested against measurement, and in our tests of r²SCAN+rVV10 on others its exfoliation energies lay within the wide scatter of measurements for three crystals and 35% under the one measurement for a fourth, and of gapless layers only graphene has been compared, whose work function it put 0.3 eV too low."}, "notes": ["The layer's values leave out spin–orbit coupling.", "The free layer keeps the order of spins that it has within the crystal, and no other was tried.", "r²SCAN can give a metal moments that the real one lacks, so the layer's may be false, and so may the bands that it has with them.", "The shortest contact between the crystal's layers is Te–Te.", "The layer was relaxed with about 14 Å of vacuum between its images, keeping its symmetry, and wasn't tested for distortions or unstable vibrations. Its cell is converged to about 0.3% by its stress, with any steps made between relaxations in fixed cells.", "The space group and the ground state are the bulk crystal's, as are the sizes of the errors in the later notes, though their warnings about the method hold for the layer too."], "caution": "Some of these results are doubtful; see the notes after them.", "values": {"exfoliation_energy_meV_per_Å2": null, "exfoliation_energy_without_relaxing_the_layer_meV_per_Å2": 26.0, "layer_band_gap_eV": null, "layer_spacing_in_the_crystal_Å": 6.71, "shortest_contact_between_layers_Å": 3.62}, "structure": {"free_layer": {"layer_group_in_its_standard_setting": "p-1", "cell": {"a": 7.527, "b": 10.034, "gamma": 100.47}, "columns": ["element", "x", "y", "height_Å", "moment_within_its_sphere_μB"], "atoms": [["Zr", 0.0, 0.0, 0.0, -0.01], ["Zr", 0.5, 0.0, 0.0, 0.01], ["Nb", 0.3427, 0.3484, -0.004, -0.3], ["Nb", 0.8427, 0.3484, -0.004, 0.3], ["Nb", 0.1573, 0.6516, 0.004, 0.3], ["Nb", 0.6573, 0.6516, 0.004, -0.3], ["Te", 0.1127, 0.4437, -1.859, 0.0], ["Te", 0.6127, 0.4437, -1.859, 0.0], ["Te", 0.2805, 0.1197, -1.813, -0.01], ["Te", 0.7805, 0.1197, -1.813, 0.01], ["Te", 0.4399, 0.7685, -1.77, 0.0], ["Te", 0.9399, 0.7685, -1.77, 0.0], ["Te", 0.0601, 0.2315, 1.77, 0.0], ["Te", 0.5601, 0.2315, 1.77, 0.0], ["Te", 0.2195, 0.8803, 1.813, 0.01], ["Te", 0.7195, 0.8803, 1.813, -0.01], ["Te", 0.3873, 0.5563, 1.859, 0.0], ["Te", 0.8873, 0.5563, 1.859, 0.0]], "relaxed_in": "r²SCAN+rVV10"}, "bulk_crystal": {"cell": {"a": 14.952, "b": 3.741, "c": 9.527, "beta": 108.56}, "sites": [["Zr", "2a", 0, 0, 0], ["Nb", "4i", 0.3534, 0, 0.6986], ["Te", "4i", 0.0116, 0, 0.3123], ["Te", "4i", 0.2984, 0, 0.3764], ["Te", "4i", 0.3492, 0, 0.9816]], "relaxed_in": "r²SCAN+rVV10", "starting_structure": "a calculated one, made by putting other elements into a structure from the Materials Project or the Crystallography Open Database and relaxing it with the learned potential PET-OMat"}}, "ground_state": {"method": "r²SCAN+rVV10", "program": "dft", "energy_above_hull_meV_per_atom": 58, "magnetic_order": "antiferromagnetic"}, "notes_on_the_results": {"notes": ["As the free layer relaxes it breaks or forms bonds (Nb–Nb goes from 4.47 to 3.50 Å), so it's no longer the crystal's layer. So the relaxed layer's figures are unreliable, and none is given as a value. Its structure is given as its runs left it.", "The cell given is the layer's magnetic one, with 2 times the area of its chemical cell.", "The remaining notes are on the crystal's structure and ground state.", "Only some starts reach its moments, and DFT often gives such a metal moments that the real one lacks, so this one's may not be real."]}, "run_times": {"this_property": ["r²SCAN+rVV10 single point, 11 runs (18 atoms, spin-polarised): from 34 s (48 k-points, cell with vacuum) to 2.9 min (480 k-points) on 16 vCPUs (AMD EPYC), summing to 22 min.", "r²SCAN+rVV10 relaxation in a fixed cell, 6 runs (18 atoms, 48 k-points, spin-polarised, cell with vacuum): from 59 s (4 steps) to 2.2 min (11 steps) on 16 vCPUs (AMD EPYC), summing to 8.2 min.", "r²SCAN+rVV10 single point with band energies (18 atoms, 48 k-points, bands at 145 k-points, spin-polarised, cell with vacuum): 2.4 min on 16 vCPUs (AMD EPYC).", "Together these used 8.8 vCPU-hours."]}}